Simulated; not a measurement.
{"step": "CH2CHCHN(CH2)CH2* → CH2NCH2* + CH2CHCH*", "face": "NiSi₂(111)", "about": "Part of a network of reactions for the thermal atomic layer deposition of NiSi2 on itself. The slab was cut from the crystal at rev-vdW-DF2's lattice (a = 5.437 Å), and is 10.9 Å thick, with its lowest 50% of atoms held and Si outermost. In rev-vdW-DF2 it had the lowest surface energy of 18 endings of 9 low-index faces that aren't polar, each in its smallest cell, at chemical potentials midway between those of the film's equilibria with its two neighbouring solids. In rev-vdW-DF2's tests of this slab with Cl, CO and an adatom, a finer k-mesh than the energies' moved an energy of adsorption by up to 0.02 eV (2.5%), a wider cell (where the site was the same) by 0.009 eV (1.1%), and more held layers by 0.01 eV (1.2%), where the percentages are of those energies' mean size.", "method": "Plane-wave PAW DFT in our DFT code. rev-vdW-DF2 made the structures and vibrations, from starts that learned potentials proposed, and r²SCAN+rVV10, optB88-vdW and RPBE are single points on those structures. optB88-vdW is close kin to rev-vdW-DF2, so their agreement shows little, and RPBE has no dispersion, so it binds large fragments too weakly. A star marks what is adsorbed. Each fragment is alone in its cell on a clean face, where a film that grows is crowded and rough. Energies are electronic, with no zero-point energy unless they say so. The slab is Ni36Si72, with its lowest 54 atoms held, in a cell of 1.15 nm² by 27.5 Å, with a dipole correction. Its k-mesh is 2×2 shifted for structures and 3×3 shifted for energies, which are extrapolated from a Gaussian smearing of 0.2 eV. Each energy had a search for lower electronic states. rev-vdW-DF2's also tested for a magnet, and the other methods have spin only where it found one. Wavenumbers are with the slab held still, so by the reduced mass the stretch of a bond to one of its atoms is too low, by up to about half where that atom is much the lighter. Reactants and products are each at their lowest found, and apart, from runs that aren't among those timed here. Atoms count as bonded within 1.22 times the sum of their covalent radii plus 0.1 Å, and hollows of different stacking aren't told apart.", "search": "The learned potential PET-MAD began 18 scans and 40 guesses with the bonds half made, and refined the lowest, which it also tried at 24 other places. Another learned potential climbed from 32 copies of the lowest tops. DFT tried 3 of the lowest paths, and a lower one may exist. Moves between sites and conformers are taken to be faster than the step. One calculator jumped between all these structures, which is the likely cause of any warning on its trajectory's energy.", "known_errors": ["Against 15 barriers of small molecules on Ru, Rh, Ir and NiAl, derived from measurements (three are those of functionals that match molecular beams, one of them RPBE), the mean absolute error was 0.41 eV (46% of the mean size) in rev-vdW-DF2, 0.50 (55%) in r²SCAN+rVV10, 0.35 (39%) in optB88-vdW and 0.16 (18%) in RPBE. On average rev-vdW-DF2 put the 7 from the gas 0.56 eV (77%) too low, the 5 splittings on the surface 0.29 eV (31%) too low and the 3 recombinations 0.28 eV (22%) too high. In rev-vdW-DF2, 29 differences between them of over 0.2 eV (0.87 on average) were 58% off, and 86% had the right sign. So rev-vdW-DF2 missed our pass mark (0.2 eV and 25%, with differences under 50% off and 85% right in sign). RPBE met it. Trends between faces are barely tested. No measured case had a halogen, a precursor or a large ligand, or was on Mo or a silicide.", "A random 162 steps were searched again on PET-MAD alone, about three times as hard and from another seed. In rev-vdW-DF2 its top was over 0.1 eV lower (about 14% of a typical barrier) in 24, and that much higher in 11. Only 10 of the lower ones were converged saddles that lead to the products, and those were at most 0.5 eV lower.", "As a test of the program alone, VASP made r²SCAN+rVV10 single points on the same structures for 1099 steps of smaller fragments without spin. Its barriers differed from our DFT code's by a mean 0.004 eV (0.6% of their mean size), and by at most 0.03."], "outcome": "The top is a saddle that was converged on DFT's forces, with a negative curvature along its mode. DFT relaxations from its two sides gave the structures before and after it. Those could stop at 0.05 eV/Å, so either may be a shelf and no true minimum.", "top_above_the_reactants_eV": {"rev-vdW-DF2": 1.41, "r²SCAN+rVV10": 1.51, "optB88-vdW": 1.39, "RPBE": 1.33, "range": "0.18 eV, 13% of their mean size (0.12 eV without RPBE)"}, "reaction_energy_eV": {"rev-vdW-DF2": 0.0, "r²SCAN+rVV10": -0.12, "optB88-vdW": -0.03, "RPBE": -0.05, "range": "0.12 eV, of values near zero (0.12 eV without RPBE)", "signs": "too near zero to tell"}, "rates": {"about": "By transition-state theory, at kT/h over the highest in free energy of the top and the two sides, with no tunnelling, diffusion or count of equivalent paths. Where two fragments meet, a constant is per site, and is to be multiplied by both coverages. The adsorbate's atoms vibrate harmonically on a rigid slab, with imaginary modes and those under 50 cm⁻¹ raised to that, which understates the entropy of what is loosely bound.", "°C": [200, 300, 400], "forward": {"rev-vdW-DF2_zero_point_change_to_the_top_eV": -0.15, "rev-vdW-DF2_prefactor_over_the_top_at_300_°C_per_s": "1.8e+13", "log10_rate_constant_per_s": {"rev-vdW-DF2": [-0.2, 2.2, 4.0], "r²SCAN+rVV10": [-1.4, 1.3, 3.1], "optB88-vdW": [0.0, 2.4, 4.1], "RPBE": [0.6, 2.9, 4.5], "range": [2.0, 1.6, 1.4], "range_without_RPBE": [1.4, 1.1, 1.0]}}, "backward": {"rev-vdW-DF2_zero_point_change_to_the_top_eV": -0.05, "rev-vdW-DF2_prefactor_over_the_top_at_300_°C_per_s": "6.6e+12", "log10_rate_constant_per_s": {"rev-vdW-DF2": [-1.8, 0.8, 2.6], "r²SCAN+rVV10": [-4.2, -1.2, 0.9], "optB88-vdW": [-1.8, 0.8, 2.6], "RPBE": [-1.5, 1.0, 2.8], "range": [2.7, 2.2, 1.9], "range_without_RPBE": [2.4, 2.0, 1.7]}}}, "in_rev-vdW-DF2": {"apart": {"CH2CHCHN(CH2)CH2*": "C to 1 Si (×3)", "CH2NCH2*": "C to 1 Si (×2); N to 1 Ni and 1 Si", "CH2CHCH*": "C to 1 Si (×2)"}, "along_the_path": {"before": {"eV_against_the_top_on_the_structures_mesh": -1.38, "parting_C6–N8_Å": 1.37, "bonded": "C to 1 Si (×3)"}, "top": {"eV_against_the_top_on_the_structures_mesh": 0.0, "parting_C6–N8_Å": 2.02, "bonded": "C to 1 Si (×4)"}, "after": {"eV_against_the_top_on_the_structures_mesh": -0.93, "parting_C6–N8_Å": 3.18, "bonded": "C to 1 Si (×3)"}}, "at_the_top": {"bonds_to_the_slab_Å": {"C1–Si(s)": [1.97], "C6–Si(s)": [1.93], "C9–Si(s)": [2.05], "C12–Si(s)": [2.07]}, "own_bonds_Å": {"C1–C4": 1.49, "C4–C6": 1.4, "N8–C9": 1.39, "N8–C12": 1.4}, "bader_charge_e": -1.89, "bader_charges_e": {"C1": -0.55, "C4": -0.05, "C6": -0.53, "N8": -0.93, "C9": -0.03, "C12": -0.04}, "work_function_eV": {"clean": 4.74, "with_it": 4.21}, "largest_move_of_a_slab_atom_Å": 0.23, "wavenumbers_cm-1": "486i 113 137 151 209 229 242 303 352 376 433 461 494 580 680 711 714 753 879 909 966 987 1065 1070 1101 1113 1191 1213 1246 1276 1372 1377 1392 1405 2886 2890 2913 2963 2980 2997 3004 3023", "structure_Å": "C1 0.00 0.00 1.89; H2 0.79 -0.77 1.96; H3 -0.84 -0.36 2.50; C4 0.42 1.35 2.35; H5 -0.07 1.66 3.28; C6 1.37 2.26 1.86; H7 1.51 3.13 2.52; N8 3.29 1.66 2.06; C9 3.44 0.29 1.95; H10 2.63 -0.24 2.47; H11 4.42 -0.09 2.26; C12 4.40 2.51 2.00; H13 5.28 2.11 2.53; H14 4.15 3.52 2.36; Si(s) -0.53 -0.31 0.02; Si(s) 1.37 2.82 0.02; Si(s) 3.28 -0.33 -0.01; Si(s) 5.07 2.89 0.08"}}, "run_times": ["a search for a fragment's poses with the learned potential PET-MAD (122 atoms): 702 s on 16 vCPUs (AMD EPYC).", "a search for a step's saddles with the learned potential PET-MAD (122 atoms): 1,370 s on 16 vCPUs (AMD EPYC).", "rev-vdW-DF2 search for a saddle and its ends in our DFT code, with the learned potential PET-MAD choosing the steps, 2 runs (122 atoms): 480 to 686 s each on 16 vCPUs (AMD EPYC).", "rev-vdW-DF2 relaxation of a slab in our DFT code (108 atoms): 33 s on 16 vCPUs (AMD EPYC).", "rev-vdW-DF2 single point on a slab in our DFT code, with a search for lower electronic states, 3 runs (108 to 122 atoms): 26 to 355 s each on 16 vCPUs (AMD EPYC).", "r²SCAN+rVV10 single point on a slab in our DFT code, with a search for lower electronic states, 2 runs (108 to 122 atoms): 128 to 193 s each on 16 vCPUs (AMD EPYC).", "optB88-vdW single point on a slab in our DFT code, with a search for lower electronic states, 2 runs (108 to 122 atoms): 47 to 79 s each on 16 vCPUs (AMD EPYC, Intel Xeon).", "RPBE single point on a slab in our DFT code, with a search for lower electronic states, 2 runs (108 to 122 atoms): 45 to 56 s each on 16 vCPUs (AMD EPYC).", "searches for saddles and their ends with a learned potential, and not DFT (122 atoms): 10 s on one shared H100.", "rev-vdW-DF2 force constants of an adsorbate by finite differences in our DFT code, 3 runs (122 atoms): 490 to 516 s each on 16 vCPUs (AMD EPYC)."]}